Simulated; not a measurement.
{"formula": "Cu2HgSiTe4", "space_group": "I-42m", "property": "point defect", "of": {"defect": "Cu on Hg's site"}, "method": {"name": "DD-RSH-CAM supercell at one k-point, with the atoms relaxed from where r²SCAN+rVV10 left them after a search in PBEsol, and corrected for its size, with r²SCAN+rVV10's changes of energy in a larger supercell of 128 atoms", "program": "VASP 6.6.1, with our DFT code for the band gap and the permittivities, our DFT code for the step to the valence-band top and the gap's change on relaxing, and pydefect 0.10.1 for the correction", "known_error": "This sort of defect wasn't checked systematically, but donors' levels deeper than 0.1 eV were 0.4 eV from measured ones on average, and anion vacancies' 0.2 eV; those tests had no larger supercell and no relaxation in the hybrid. Any check of this hybrid's levels against measurement, here or in the notes, used r²SCAN's step from the supercell's highest filled level to the valence-band top. None was repeated with the hybrid's own step, which is used here. That step is calculated in our DFT code, and is taken to be the same in VASP."}, "notes": ["Those differ slightly, which adds to the error of any difference between the runs, and can by itself fail a check.", "Where Cu has a partly filled d or f shell, its levels are less sure, since its starting structures and spins come from semilocal functionals, and a hybrid too can misplace such a shell.", "Only the nearest neighbours are listed, so longer bonds may be left out.", "A shallow level's depth isn't the hybrid's own, since the model takes its mass and permittivity from the study in r²SCAN.", "The remaining notes are on the crystal's structure and ground state.", "The ground state's two gaps alone don't show whether spin–orbit coupling has inverted the bands.", "r²SCAN+rVV10 puts Cu's and Ag's filled d levels too high, so such a compound's gap is typically 0.6 to 1.1 eV too narrow, and can close.", "With spin–orbit coupling a gap in r²SCAN+rVV10 is usually too narrow, unless the bands are inverted, so it needn't be nearer the real one than the gap without."], "caution": "Some of these results are doubtful; see the notes after them.", "structure": {"cell": {"a": 6.116, "c": 11.78}, "sites": [["Cu", "4d", 0, 0.5, 0.25], ["Hg", "2a", 0, 0, 0], ["Si", "2b", 0, 0, 0.5], ["Te", "8i", 0.2295, 0.2295, 0.3646]], "relaxed_in": "r²SCAN+rVV10", "starting_structure": "a calculated one from the Materials Project"}, "values": {"host_band_gap_eV": 1.11, "stable_charges": [0, -1], "transition_levels": [{"charges": "0/-1", "above_valence_band_eV": 0.02, "below_conduction_band_eV": 1.09, "kind": "shallow acceptor"}]}, "ground_state": {"method": "r²SCAN+rVV10", "program": "our DFT code", "energy_above_hull_meV_per_atom": 0, "magnetic_order": "none"}, "notes_on_the_results": {"notes": ["Charges from +1 to −3 were calculated, in a supercell of 48 atoms whose images lie 11.3 Å apart. There, at one mean-value k-point, away from Γ, VASP relaxed 18 defect structures with PBEsol, and then, with r²SCAN+rVV10, the best at each charge that the defect held. A relaxation stops, often at its first step in the second functional, once it is predicted to gain under 4 meV more in the first or 8 meV in the second, and that gain is counted. One that runs out of steps may have up to 50 meV left. The size correction (after Kumagai and Oba) uses a static permittivity of 13.5 to 16.0 by axis, from our DFT code's perturbation theory with r²SCAN. That functional gives this crystal a direct gap of only 0.36 eV, so the permittivity is a rough one, from a coarse k-mesh that avoids the points of high symmetry.", "VASP then relaxed the perfect cell and two of the defect's structures in DD-RSH-CAM, on the same lattice but without dispersion forces. The perfect cell's atoms moved by up to 0.05 Å, which gained 0.23 eV, and the defect's structures were given the same moves beforehand. The valence-band top is the perfect cell's highest level, moved by DD-RSH-CAM's own step from its k-point to the true top. The gap of 1.11 eV is DD-RSH-CAM's by our DFT code on r²SCAN's structure, plus the 0.11 eV by which relaxing widened it in the crystal's own cell. These values leave out spin–orbit coupling, which narrows the ground state's gap by 0.16 eV. The step from the perfect cell's highest filled level to the valence-band top is 0.16 eV, by two DD-RSH-CAM runs in our DFT code: the relaxed perfect supercell at its one k-point, and the crystal's own cell on a k-mesh, with its atoms given that part of the supercell's moves which keeps the crystal's symmetry. Having only one k-point shifts that level, usually downwards through the exact exchange, and counting the step from it cancels that error. DD-RSH-CAM's share of exact exchange falls from 100% at short range to 7% at long range, which is the inverse of the crystal's electronic permittivity, and is half way between at 0.4 Å. In our tests DD-RSH-CAM gives Cu₂O its measured gap, but makes those of CuCl, CuBr and CuI 0.5 to 0.8 eV too wide.", "With r²SCAN+rVV10, VASP also relaxed the states that are stable or nearly so in a larger supercell, of 128 atoms whose images lie 17.0 Å apart, and corrected them likewise. That changed their energies by 0.00 eV at −1. DD-RSH-CAM wasn't run in that cell, and its energies at those charges are given the same changes.", "As the Fermi level rises through the gap, the defect's charge goes from 0 to −1. (0/−1) is shallow: no deeper state of its hole was found, and a hydrogen-like model with a calculated band mass of 0.4 free-electron masses binds it by roughly 0.024 eV. No positive state was found to be stable in the gap.", "Counting from the valence-band top, the study from r²SCAN+rVV10's energies, in HSE06's gap of 0.8 eV, has (0/−1) shallow, about 0.024 eV from the valence-band top by a hydrogen-like model.", "At a charge of −1, it has 4 Te at 2.65 Å, where Hg had 4 Te at 2.83 Å.", "In DD-RSH-CAM some of the charge is in a band at a charge of 0, so that state is left out.", "The defect's own relaxation in DD-RSH-CAM gained 0.04 eV at −1.", "These further numbers aren't settled. A state at a charge of 0 isn't counted, since some of the charge is in a band. If it is counted, then by DD-RSH-CAM's own states, at 0 and −1, (0/−1) lies 0.15 eV above the valence-band top. The energy of so spread a hole depends on the cell. At its one k-point, the perfect crystal's highest filled level lies 0.16 eV below the valence-band top, and the hole gains up to 0.13 eV by exchange with itself."]}, "run_times": {"this_property": ["Our DFT code, r²SCAN DFPT permittivity and Born charges with their ground state (8 atoms, 200 k-points, further k-points of its own for the field's response): 53 s on 16 vCPUs (AMD EPYC).", "Our DFT code, RPA@r²SCAN dielectric matrix at one q-point with its ground state (8 atoms, 4 k-points, 919 empty bands, 150 eV screening cutoff): 28 s on 16 vCPUs (AMD EPYC).", "Our DFT code, DD-RSH-CAM single point (8 atoms, 75 k-points): 74 s on 16 vCPUs (AMD EPYC).", "Our DFT code, DD-RSH-CAM's screened stand-in single point with band energies (8 atoms, 75 k-points, bands at 1 k-point): 93 s on 16 vCPUs (AMD EPYC).", "Our DFT code, r²SCAN single point, 2 runs (8 atoms): 7 s (75 k-points) and 16 s (200 k-points) on 4 vCPUs (AMD EPYC).", "Our DFT code, r²SCAN single point with band energies, 4 runs (8 atoms, 5×5×5 k-mesh): from 11 s (bands at 3 k-points) to 19 s (bands at 70 k-points) on 4 vCPUs (AMD EPYC), summing to 55 s.", "Our DFT code, HSE06 single point with band energies (8 atoms, 75 k-points, bands at 2 k-points): 59 s on 16 vCPUs (AMD EPYC).", "Our DFT code, HSE06 single point (8 atoms, 75 k-points): 40 s on 16 vCPUs (AMD EPYC).", "Our DFT code, r²SCAN DFPT permittivity and Born charges with their ground state (8 atoms, 75 k-points): 3.9 min on 16 vCPUs (AMD EPYC).", "Our DFT code, r²SCAN DFPT Γ-point phonons with their ground state (8 atoms, 75 k-points): 12 min on 16 vCPUs (AMD EPYC).", "pydefect, finite-size charge corrections, 19 runs: 2 to 4 s each on 4 vCPUs (AMD EPYC), summing to 55 s.", "Our DFT code, DD-RSH-CAM single point of the perfect supercell for the step to the valence-band top (48 atoms, 1 k-point): 50 s on 16 vCPUs (Intel Xeon).", "Our DFT code, DD-RSH-CAM single point with band edges, on the relaxed atoms, for the step to the valence-band top (8 atoms, 125 k-points): 51 s on 16 vCPUs (Intel Xeon).", "Our DFT code, DD-RSH-CAM single point with band edges for the step to the valence-band top (8 atoms, 125 k-points): 97 s on 16 vCPUs (Intel Xeon).", "Its runs, timed or not, include those on the perfect crystal, and the semilocal search for the defect's structures."]}}